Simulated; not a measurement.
{"formula": "Ba3RuN3", "space_group": "Cmcm", "property": "Mössbauer parameters", "of": {"nucleus": "99Ru"}, "method": {"name": "r²SCAN", "program": "dft", "known_error": "In our tests its isomer shifts missed 11 measured ones by 0.06 mm/s on average, of a range of 1.9."}, "notes": ["The parameters are for atoms at rest. Velocities are for the γ ray of 89.4 keV. The coupling is eQVzz, for the excited level's tabulated quadrupole moment Q of +231 mb (Stone, IAEA, INDC(NDS)-0833, 2021).", "The hyperfine field rests on the calculated magnetic order, leaves out its orbital and dipolar parts, which can be as large, and isn't given as a value. In our tests on two oxides, with parallel spins, it was 0.9 and 2.9 times the measured one.", "The isomer shift is against Ru metal, from the density at the nucleus by a straight line that is fitted to the measured shifts of 11 sites. Four of those are complex ions, which we calculated in salts of our own choice. We haven't compared this nucleus's calculated couplings with measured ones.", "The gradients are those of the magnetic state, whose order, uneven filling of the orbitals or slight distortion can give a site a gradient or an asymmetry that the structure's symmetry forbids.", "The gradient at Ru depends on how its open d shell is filled, which spin–orbit coupling, left out here, can change. In our tests on four salts of Fe with nearly degenerate d orbitals, the splittings were mostly 1.6 to 3 times too large.", "The remaining notes are on the crystal's structure and ground state.", "r²SCAN can give a metal moments that are too large, or that the real one lacks, and can choose the wrong order."], "caution": "The crystal's structure or ground state is in some doubt; see the notes after the results.", "structure": {"cell": {"a": 9.131, "b": 11.232, "c": 5.814}, "sites": [["Ba", "4c", 0, 0.1086, 0.25], ["Ba", "8g", 0.2015, 0.381, 0.25], ["Ru", "4c", 0, 0.7002, 0.25], ["N", "4c", 0, 0.8728, 0.25], ["N", "8g", 0.1848, 0.6334, 0.25]], "relaxed_in": "r²SCAN", "starting_structure": "a calculated one from the Alexandria database"}, "values": {"sites": {"Ru": {"isomer_shift_mm_per_s": 0.28, "quadrupole_coupling_mm_per_s": -0.32, "Vzz_1e21_V_per_m2": -4.11, "asymmetry": 0.4, "Vzz_axis": "along c", "contact_hyperfine_field_T": null}}}, "ground_state": {"method": "r²SCAN", "program": "dft", "energy_above_hull_meV_per_atom": 45, "magnetic_order": "antiferromagnetic"}, "notes_on_the_results": {"notes": ["At Ru the calculation gives a contact hyperfine field of size 11.3 T.", "By Löwdin's projections, Ru's d orbitals hold 6.77 electrons, and dxy + dx²−y² − (dxz + dyz)/2 − dz² is −0.97, with z along the axis of Vzz. These counts move charge from anions to cations, so they compare only between sites with like neighbours, and to about 0.03 electron. A positive imbalance makes Vzz more positive, but uneven p orbitals, which aren't counted, often outweigh it.", "The remaining notes are on the crystal's structure and ground state.", "The crystal lies 45 meV per atom above another structure of this formula, one from the Materials Project in space group P6_3/m.", "The ground state's bands, in r²SCAN, touch or overlap only slightly, and that functional can close a real gap.", "The ground state leaves out spin–orbit coupling, which is strong on Ru, and can change or remove the moments, and with them the order and any gap."]}, "run_times": {"this_property": ["r²SCAN single point with electric field gradients, 2 runs (14 atoms, spin-polarised): 88 s (288 k-points) and 3.3 min (648 k-points) on 16 vCPUs (Intel Xeon).", "r²SCAN single point (14 atoms, 288 k-points, spin-polarised): 84 s on 16 vCPUs (Intel Xeon).", "Together these used 99 vCPU-minutes."]}}